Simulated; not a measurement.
{"material": "amorphous Al₆₅Hf₃₀Ta₅ oxide", "family": "amorphous high-κ oxides", "design": {"base": "Al", "second": "Ta", "second_percent": 5, "third": "Hf", "third_percent": 30, "fourth": null, "fourth_percent": 0, "nitrogen": 0}, "nominal_atomic_percent": {"Al": 24.07, "Hf": 11.11, "O": 62.96, "Ta": 1.85}, "method": "One cell of this glass, which learned potentials quenched from the melt and DFT then relaxed. One cell's values scatter about the glass's. Springs kept the hot anions from pairing. So fast a quench leaves more disorder than a real glass has, and the composition may really crystallise or unmix. VASP then calculated the cells in r²SCAN+rVV10 at one k-point, without spin. A cell counts as relaxed if no force is over 0.15 eV/Å. A learned potential proposes how the ions follow a strain or a field, and directions in which it slides are pinned. That can leave one cell's modulus a fifth too high. The moduli are Voigt's averages, an upper bound. Neighbours are counted within 1.32 times the cation's usual distance to its three nearest anions, and their means are over the cations. The mean bond length averages each kind of bond's median. The formation energy is from the elements' crystals and molecules, whose runs had their own cutoff and k-meshes, with no correction. The electrons' responses are plain r²SCAN's. The spectrum is of independent electrons on a finer mesh, with the empty bands raised by HSE06's shift. Tauc's line is fitted where α is 30,000 to 200,000 per cm, and no gap is given where it ends well below the cells' lowest transitions. The index is at 633 nm, from ε∞ in a finite field, with that spectrum's dispersion.", "check_against_measurements": {"summary": "Against measurements on dense films and bulk glasses of oxides and oxynitrides, this method's mean error, and its root-mean-square error in a change, were: density 1% low and 5% (45 cases); Young's modulus 18% low and 21% (29 cases); index 1% high and 3% (34 cases); dielectric constant κ 3% low and 37% (76 cases); Tauc gap 13% low and 23% (31 cases, and 1 with no value). Over amorphous materials of all sorts, they were 1% high and 2% for 50 bond lengths, and 1% high and 13% for 53 coordination numbers. No formation energy or thermal conductivity was compared.", "properties": {"density": {"bar": "met", "least_change_taken_as_resolved": "12%"}, "Young's modulus": {"bar": "missed, with an error in a change of 21% (23% among films), against a bar of 11% and 64% for predicting no change", "least_change_taken_as_resolved": "26%"}, "refractive index": {"bar": "missed, with an error in a change of 4.1% among films, against a bar of 3.5% and 19% for predicting no change", "least_change_taken_as_resolved": "7%"}, "dielectric constant κ": {"bar": "missed, with an error in a change of 37% (45% among films), against a bar of 15% and 90% for predicting no change", "least_change_taken_as_resolved": "57%"}, "Tauc gap": {"bar": "missed, with an error in a change of 23%, against a bar of 9% and 39% for predicting no change", "least_change_taken_as_resolved": "26%"}, "mean bond length": {"bar": "missed, with an error in a change of 2.7% among films, against a bar of 2% and 22% for predicting no change", "least_change_taken_as_resolved": "4%"}, "mean coordination number": {"bar": "missed, with an error in a change of 13% (15% among films), against a bar of 10% and 69% for predicting no change", "least_change_taken_as_resolved": "17%"}}}, "atoms_in_the_cell": {"Al": 25, "Hf": 12, "O": 64, "Ta": 1}, "density_g_per_cm3": 5.986, "youngs_modulus_gpa": 170.139, "mean_coordination": 5.289, "mean_bond_length_angstrom": 1.94, "formation_energy_ev_per_atom": -3.393, "bulk_modulus_gpa": 159.982, "shear_modulus_gpa": 64.312, "failures": [], "structure_from_the_learned_potential": {"cubic_cell_side_angstrom": 10.378, "positions_angstrom": {"Al": [[9.555, 0.996, 2.684], [8.911, 4.155, 2.955], [7.769, 6.34, 4.599], [1.325, 5.079, 2.445], [4.902, 5.201, 5.204], [0.406, 8.928, 5.733], [2.192, 6.871, 10.247], [10.258, 5.962, 8.672], [1.265, 2.589, 4.615], [2.461, 7.319, 4.443], [8.499, 2.2, 5.235], [2.487, 6.595, 7.053], [7.81, 4.828, 0.028], [9.672, 4.639, 6.079], [1.185, 9.66, 0.401], [7.213, 9.675, 1.602], [4.68, 9.009, 6.727], [7.748, 7.615, 9.98], [0.201, 2.917, 9.809], [3.804, 4.584, 0.964], [6.736, 3.895, 7.297], [6.663, 10.027, 8.882], [7.888, 1.9, 0.267], [8.142, 7.609, 7.294], [1.473, 9.777, 3.14]], "Hf": [[7.408, 9.735, 5.265], [2.45, 1.9, 2.096], [2.134, 0.554, 8.161], [5.113, 2.546, 9.358], [5.975, 3.392, 2.668], [4.344, 9.334, 0.388], [1.955, 3.698, 7.615], [5.082, 6.122, 8.649], [6.169, 6.735, 2.263], [9.938, 7.498, 2.305], [4.434, 1.812, 5.656], [9.408, 0.172, 7.886]], "O": [[0.176, 10.044, 1.872], [1.08, 7.898, 0.798], [8.195, 3.65, 6.479], [2.869, 8.957, 3.872], [8.107, 6.992, 3.024], [6.825, 9.161, 3.283], [8.761, 0.6, 4.215], [3.443, 6.131, 5.246], [10.149, 2.946, 5.361], [6.789, 4.18, 9.017], [8.969, 6.17, 9.882], [2.684, 9.622, 9.585], [8.931, 3.262, 10.304], [0.528, 2.087, 8.216], [1.319, 2.234, 0.571], [1.623, 7.723, 5.985], [10.024, 5.385, 2.058], [6.411, 8.965, 10.365], [5.557, 2.528, 7.319], [8.189, 0.754, 1.526], [3.161, 2.28, 8.667], [6.603, 6.321, 0.348], [5.893, 0.689, 4.799], [4.472, 4.457, 9.789], [6.327, 2.556, 0.712], [4.03, 7.58, 7.503], [2.254, 5.362, 0.932], [4.703, 8.137, 2.184], [8.149, 0.98, 6.506], [2.629, 10.207, 1.61], [5.71, 5.22, 6.773], [3.274, 5.161, 7.791], [6.827, 7.062, 8.392], [3.927, 7.27, 10.136], [6.289, 9.562, 7.221], [9.191, 8.971, 6.452], [6.19, 5.761, 4.129], [8.394, 8.865, 8.709], [1.188, 1.073, 3.684], [0.838, 10.346, 6.697], [1.009, 5.014, 6.465], [7.502, 4.558, 1.864], [0.682, 4.444, 9.104], [4.89, 5.145, 2.183], [1.467, 6.608, 3.237], [9.242, 6.155, 7.217], [7.81, 0.984, 9.152], [8.492, 8.396, 1.097], [5.102, 0.466, 9.446], [3.762, 1.086, 3.741], [3.673, 0.12, 6.796], [4.869, 3.509, 4.578], [4.023, 2.897, 1.485], [0.205, 8.732, 3.974], [9.81, 2.713, 2.59], [5.429, 0.12, 1.78], [9.081, 5.204, 4.518], [1.911, 3.607, 3.26], [5.107, 8.685, 5.061], [7.546, 3.033, 3.875], [0.359, 10.299, 9.386], [1.406, 6.898, 8.64], [7.44, 7.608, 5.679], [2.478, 2.542, 5.936]], "Ta": [[4.771, 9.769, 3.519]]}}, "structure_relaxed_by_dft": {"cubic_cell_side_angstrom": 10.371, "positions_angstrom": {"Al": [[9.547, 0.988, 2.677], [8.9, 4.144, 2.942], [7.775, 6.324, 4.61], [1.316, 5.063, 2.439], [4.905, 5.202, 5.204], [0.402, 8.93, 5.731], [2.185, 6.858, 10.243], [10.248, 5.961, 8.668], [1.272, 2.578, 4.627], [2.449, 7.306, 4.442], [8.489, 2.2, 5.224], [2.493, 6.6, 7.051], [7.802, 4.827, 0.028], [9.675, 4.627, 6.069], [1.178, 9.648, 0.398], [7.195, 9.667, 1.597], [4.676, 9.012, 6.727], [7.735, 7.611, 9.963], [0.198, 2.916, 9.803], [3.805, 4.586, 0.969], [6.733, 3.891, 7.291], [6.66, 10.023, 8.876], [7.882, 1.905, 0.274], [8.141, 7.613, 7.288], [1.472, 9.768, 3.141]], "Hf": [[7.395, 9.722, 5.255], [2.441, 1.896, 2.099], [2.127, 0.564, 8.163], [5.121, 2.543, 9.345], [5.957, 3.404, 2.672], [4.333, 9.316, 0.382], [1.966, 3.706, 7.615], [5.082, 6.122, 8.659], [6.194, 6.736, 2.257], [9.932, 7.48, 2.307], [4.433, 1.805, 5.653], [9.399, 0.187, 7.878]], "O": [[0.178, 10.034, 1.87], [1.07, 7.885, 0.791], [8.19, 3.655, 6.468], [2.868, 8.943, 3.872], [8.123, 6.984, 3.043], [6.817, 9.131, 3.274], [8.749, 0.592, 4.205], [3.45, 6.14, 5.248], [10.143, 2.934, 5.355], [6.79, 4.164, 9.012], [8.96, 6.17, 9.877], [2.674, 9.615, 9.587], [8.923, 3.269, 10.301], [0.525, 2.086, 8.208], [1.335, 2.221, 0.546], [1.619, 7.721, 5.982], [10.012, 5.373, 2.042], [6.4, 8.961, 10.351], [5.554, 2.528, 7.305], [8.191, 0.739, 1.509], [3.168, 2.286, 8.658], [6.579, 6.311, 0.325], [5.887, 0.69, 4.79], [4.475, 4.448, 9.789], [6.324, 2.561, 0.725], [4.032, 7.587, 7.508], [2.25, 5.352, 0.931], [4.7, 8.127, 2.173], [8.138, 0.988, 6.497], [2.633, 10.19, 1.615], [5.707, 5.218, 6.774], [3.282, 5.172, 7.796], [6.825, 7.064, 8.377], [3.918, 7.261, 10.134], [6.288, 9.56, 7.216], [9.187, 8.968, 6.459], [6.194, 5.756, 4.124], [8.38, 8.871, 8.707], [1.19, 1.07, 3.686], [0.839, 10.345, 6.693], [1.021, 5.005, 6.448], [7.489, 4.581, 1.864], [0.676, 4.442, 9.094], [4.896, 5.16, 2.175], [1.455, 6.591, 3.238], [9.244, 6.15, 7.208], [7.792, 1.002, 9.145], [8.461, 8.371, 1.1], [5.095, 0.465, 9.442], [3.756, 1.09, 3.74], [3.673, 0.126, 6.797], [4.866, 3.515, 4.578], [4.019, 2.904, 1.513], [0.206, 8.718, 3.973], [9.799, 2.702, 2.561], [5.429, 0.119, 1.782], [9.087, 5.189, 4.505], [1.904, 3.602, 3.267], [5.116, 8.69, 5.063], [7.544, 3.026, 3.861], [0.352, 10.299, 9.383], [1.405, 6.891, 8.632], [7.443, 7.607, 5.671], [2.481, 2.531, 5.944]], "Ta": [[4.755, 9.757, 3.51]]}}, "run_times": ["melt and quench on the learned potential PET-MAD-S 1.6 (with VASP's single points, to correct its pressure), 6 runs (100 to 102 atoms): 4,837 to 5,953 s each on 4 vCPUs (AMD EPYC).", "r²SCAN+rVV10 relaxation in VASP, 6 runs (100 to 102 atoms): 247 to 517 s each on 16 vCPUs (AMD EPYC).", "r²SCAN response to a field in VASP, 4 runs (100 atoms): 890 to 1,333 s each on 16 vCPUs (AMD EPYC, Intel Xeon).", "r²SCAN+rVV10 force constants in VASP, 4 runs (100 atoms): 441 to 698 s each on 16 vCPUs (AMD EPYC).", "r²SCAN+rVV10 elastic constants in VASP, 6 runs (100 to 102 atoms): 826 to 1,442 s each on 16 vCPUs (AMD EPYC).", "HSE06 levels in VASP, 4 runs (100 atoms): 123 to 255 s each on 16 vCPUs (AMD EPYC).", "r²SCAN optical spectrum in VASP, 4 runs (100 atoms): 456 to 961 s each on 16 vCPUs (AMD EPYC, Intel Xeon)."]}